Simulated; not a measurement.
{"formula": "NaCu2PSe4", "space_group": "I-42m", "property": "refractive index and optical absorption", "method": {"name": "r²SCAN by independent particles, moved to HSE06's gap, without excitons, local fields, phonons or spin–orbit coupling", "program": "dft", "known_error": "In our tests on 54 crystals with direct gaps over 1.2 eV, it missed the refractive index measured below the gap by 3% on average, while Abbe numbers were about a quarter too high, and absorption near the edge was often only half the measured."}, "notes": ["The onsets share the error of HSE06's gap. In our tests on 80 compounds of Cu or Ag, HSE06 missed the measured gap by 0.35 eV on average, and was usually too narrow.", "The remaining notes are on the crystal's structure and ground state.", "r²SCAN puts Cu's and Ag's filled d levels too high, so such a compound's gap is typically 0.6 to 1.1 eV too narrow, and can close."], "structure": {"cell": {"a": 6.101, "c": 9.612}, "sites": [["Na", "2a", 0, 0, 0], ["Cu", "4d", 0, 0.5, 0.25], ["P", "2b", 0, 0, 0.5], ["Se", "8i", 0.2097, 0.2097, 0.3623]], "relaxed_in": "r²SCAN", "starting_structure": "a calculated one from the Alexandria database"}, "values": {"refractive_index_at_long_wavelengths": 2.71, "electronic_permittivity": 7.36, "refractive_index_at_589_nm": 3.17, "refractive_index_at_589_nm_by_polarisation": {"across c": 3.14, "along c": 3.21}, "birefringence_at_long_wavelengths": 0.018, "birefringence_at_589_nm": 0.071, "abbe_number": null, "onset_of_direct_absorption_at_1_per_μm_eV": 2.22, "onset_above_band_gap_eV": 0.26, "onset_of_direct_absorption_at_10_per_μm_eV": 2.48, "direct_absorption_at_589_nm_per_μm": 0, "efficiency_of_an_ideal_solar_cell_0.5_μm_thick_by_direct_absorption_percent": 16.2}, "ground_state": {"method": "r²SCAN", "program": "dft", "energy_above_hull_meV_per_atom": 27, "magnetic_order": "none"}, "notes_on_the_results": {"notes": ["Every transition is moved up by 0.84 eV, which makes the least direct gap 2.12 eV, as in HSE06. The band gap in HSE06 is 1.96 eV, and without phonons nothing is absorbed between the two.", "The transition across r²SCAN's least direct gap, at Γ, is allowed: its Kane energy 2|p|²/m is 2.09 eV, as a mean over polarisations (0.00 across c and 6.3 along c).", "Some polarisation reaches 1 per μm at 2.14 eV, and at 2.29 eV all of them do, a spread of 0.15 eV. By axis, it is first reached at 2.29 eV across c and 2.14 eV along c.", "Up to 9 eV, the mean ε₂, smoothed by 0.1 eV, has peaks of 7.4 at 2.9 eV, 9.6 at 4.1 eV, 6.3 at 5.5 eV and 7.0 at 6.8 eV.", "The mean index rises by 0.4474 from 656 to 486 nm, for an Abbe number of 4.9, which doesn't count, since the crystal absorbs at or near those wavelengths.", "Sunlight (AM1.5G) offers 15.5 mA/cm² above the band gap of 1.96 eV, of which a film 500 nm thick on a mirror, with no reflection at its front, absorbs 10.6 by direct transitions. With only the radiative loss of a perfect absorber with that gap, a film's efficiency would be 16.2%."]}, "run_times": {"this_property": ["HSE06 single point with band energies (8 atoms, 5×5×5 k-mesh, bands at 6 k-points): 45 s on 16 vCPUs (Intel Xeon).", "r²SCAN single point with independent-particle optics (8 atoms, 5×5×5 k-mesh, 92 bands, k·p interpolation between the k-points): 34 s on 4 vCPUs (Intel Xeon).", "r²SCAN single point with independent-particle optics (8 atoms, 5×5×5 k-mesh, 1 k-point for the optics, 13 empty bands): 20 s on 4 vCPUs (Intel Xeon).", "Together these used 16 vCPU-minutes."]}}